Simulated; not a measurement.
{"formula": "Ta4Ru5In", "space_group": "P4/mmm", "property": "magnetic ground state among collinear orders", "method": {"name": "r²SCAN", "program": "dft", "known_error": "On metals with no moment on V to Ni or in an f shell in our tests, it told rightly whether a magnet has a net moment or is an antiferromagnet in 4 of 7, gave moments to 7 of 18 that have no magnetic order, and made weak magnets' moments several times too large. Its competing phases and elements may have used any of our builds. Put on one zero, their energies agreed within 0.13 meV per atom in nine of ten, but about one magnetic run in fifty ended in another state."}, "notes": ["The moments are spins alone, and a site's is that within a sphere whose radius is about 0.4 of its atom's shortest bond.", "A label such as Ta1 counts that element's sites, in the structure's order.", "The values with spin–orbit coupling rest on a further run, with no atom moved and the spins started along c. All the others leave it out.", "The polarisation is averaged over about 0.1 eV.", "The magnetic orders were compared without spin–orbit coupling, which is strong on Ru, and can change which is lowest.", "r²SCAN can give a metal moments that are too large, or that the real one lacks, and can choose the wrong order."], "caution": "Some of these results are doubtful; see the notes after them.", "values": {"magnetic_order": "ferromagnetic", "kind_of_order_is_decided_in_this_method": false, "net_moment_μB_per_formula_unit": 1.57, "magnetisation_T": 0.11, "site_moments_μB": {"Ta1": 0.05, "Ru1": 0.49, "Ru2": 0.45, "Ru3": 0.08}, "spin_polarisation_at_fermi_level_percent": 56, "with_spin_orbit": {"sizes_of_spin_moments_μB": {"Ru": {"from": 0.05, "to": 0.49}}, "net_spin_moment_μB_per_formula_unit": 1.54}, "without_it_on_the_same_k_points": {"sizes_of_spin_moments_μB": {"Ru": {"from": 0.05, "to": 0.5}}, "net_spin_moment_μB_per_formula_unit": 1.56}, "list_of_orders": [{"order": "parallel spins", "energy_meV_per_magnetic_atom": 0}, {"order": "spins opposed in none of the Ru1–Ru2 pairs at 3.11 Å, none of the Ru1–Ru1 pairs at 3.18 Å and all of the Ru2–Ru2 pairs at 9.49 Å", "energy_meV_per_magnetic_atom": 0.7}, {"order": "spins opposed in half of the Ru1–Ru2 pairs at 3.11 Å, none of the Ru1–Ru1 pairs at 3.18 Å and all of the Ru2–Ru2 pairs at 9.49 Å", "energy_meV_per_magnetic_atom": 6.5}, {"order": "spins opposed in all of the Ru1–Ru2 pairs at 3.11 Å, none of the Ru1–Ru1 pairs at 3.18 Å and none of the Ru2–Ru2 pairs at 9.49 Å", "energy_meV_per_magnetic_atom": 7.0}]}, "structure": {"cell": {"a": 3.182, "c": 15.712}, "sites": [["Ta", "2g", 0, 0, 0.0988], ["Ta", "2g", 0, 0, 0.2984], ["Ru", "1c", 0.5, 0.5, 0], ["Ru", "2h", 0.5, 0.5, 0.1982], ["Ru", "2h", 0.5, 0.5, 0.3906], ["In", "1b", 0, 0, 0.5]], "relaxed_in": "r²SCAN", "starting_structure": "a calculated one from the Alexandria database"}, "ground_state": {"method": "r²SCAN", "program": "dft", "energy_above_hull_meV_per_atom": 60}, "notes_on_the_results": {"notes": ["By their coarse meshes of k-points, the list's energies can be several meV off.", "The magnetic order is undecided, since the lowest states are too close to rank with confidence. One of them has opposed spins and no net moment, and the values are for another.", "This is the lowest state found from 15 collinear starts. The list's distances and energies, per magnetic atom, are from rougher runs with fewer k-points, on the structure relaxed from parallel spins. With the two compared states relaxed and with the full k-points, the best other state lies 0.2 meV per magnetic atom higher. The list leaves out further states, from +7.1 up. The atoms that count as magnetic here are 3/5 of the Ru."]}}